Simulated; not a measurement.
{"material": "amorphous Ge₄₅Ga₁₆Se₃₉", "nominal_atomic_percent": {"Ga": 16.0, "Ge": 45.0, "Se": 39.0}, "how_its_cells_were_made": "A learned potential (a NEP) cooled 6 melts of about 100 atoms (starting temperature 1200 K) at 0.7 K/ps, under 0.3 GPa, and another, PET-MAD, annealed them. VASP, in r²SCAN+rVV10 without spin, then relaxed each glass's atoms and volume at 0 K. The melts were cooled under a load, which was chosen to bring six trial glasses near their measured densities. So fast a quench leaves more disorder than a real glass has, and the composition may really crystallise or unmix.", "cell": "Number 4 of 6. One cell's values scatter about the glass's.", "atoms_in_the_cell": {"Ga": 16, "Ge": 45, "Se": 39}, "structure": {"method": "A learned potential's quench, last relaxed in r²SCAN+rVV10 by our DFT code.", "cubic_cell_side_angstrom": 13.651, "positions_angstrom": {"Ga": [[0.69, 0.6, 13.1], [10.79, 12.2, 5.25], [7.54, 1.63, 13.35], [10.07, 12.51, 0.06], [11.3, 2.67, 0.79], [8.54, 7.05, 0.79], [7.27, 11.54, 11.29], [6.0, 1.54, 9.68], [12.6, 9.83, 6.76], [1.15, 3.44, 1.79], [9.03, 3.07, 3.93], [9.47, 1.85, 7.76], [5.01, 7.65, 4.66], [11.17, 5.63, 11.83], [9.05, 8.37, 4.69], [12.86, 8.28, 10.49]], "Ge": [[9.09, 8.6, 11.13], [3.8, 4.5, 6.78], [1.59, 6.86, 7.67], [13.18, 12.41, 12.04], [6.36, 11.15, 5.4], [7.56, 1.1, 3.91], [12.61, 10.51, 13.51], [4.21, 6.48, 10.32], [1.25, 9.58, 10.38], [12.83, 6.08, 7.36], [11.98, 6.54, 4.98], [3.06, 6.63, 5.75], [3.1, 12.57, 4.27], [4.86, 9.63, 8.59], [6.32, 1.02, 1.77], [2.6, 13.58, 0.86], [2.34, 1.66, 9.97], [0.87, 11.96, 10.02], [7.65, 4.86, 4.91], [6.87, 8.83, 5.69], [3.63, 1.31, 4.52], [2.89, 8.3, 9.17], [4.57, 9.74, 13.36], [12.39, 3.17, 7.71], [6.2, 3.79, 6.63], [5.82, 0.22, 7.64], [5.81, 1.57, 5.58], [5.0, 11.22, 3.38], [11.23, 8.93, 12.25], [2.27, 9.2, 12.6], [8.31, 12.68, 5.12], [10.69, 2.42, 5.61], [6.05, 12.29, 1.38], [1.46, 4.8, 12.36], [12.15, 4.12, 4.53], [2.32, 11.83, 6.48], [1.37, 9.61, 3.09], [0.48, 13.02, 7.8], [0.92, 3.87, 4.17], [0.93, 1.87, 7.85], [2.24, 2.74, 5.91], [8.07, 3.92, 12.62], [7.25, 5.61, 10.8], [4.78, 11.68, 7.21], [3.96, 1.56, 2.11]], "Se": [[7.24, 7.74, 12.43], [10.69, 4.26, 2.48], [8.23, 13.29, 7.53], [11.74, 8.17, 8.27], [2.95, 13.05, 10.45], [2.6, 4.91, 8.91], [13.62, 5.11, 0.61], [11.9, 12.02, 7.6], [8.65, 10.4, 9.68], [7.88, 11.18, 0.02], [0.56, 8.88, 0.67], [6.5, 8.03, 7.95], [4.33, 12.36, 13.35], [4.33, 2.69, 10.9], [11.27, 1.76, 9.31], [3.21, 6.94, 12.59], [1.4, 12.19, 2.6], [9.54, 0.95, 1.07], [11.48, 11.47, 1.67], [1.29, 9.66, 6.13], [1.62, 6.19, 3.91], [3.4, 3.53, 0.96], [5.76, 5.59, 3.63], [7.53, 0.33, 11.19], [13.3, 5.88, 10.76], [10.89, 12.68, 11.48], [7.66, 4.85, 1.1], [7.54, 3.31, 8.66], [11.88, 0.59, 4.56], [10.52, 3.37, 12.23], [10.96, 7.05, 0.14], [13.28, 1.45, 1.46], [5.11, 10.49, 10.88], [3.94, 9.11, 2.76], [11.27, 9.75, 4.71], [8.3, 8.73, 2.44], [9.47, 6.33, 5.9], [0.53, 2.3, 11.42], [9.59, 6.41, 10.06]]}}, "density": {"method": "The volume that VASP's r²SCAN+rVV10 gave after the learned potential's quench.", "known_error": "It was about 4% under the measured density in 32 chalcogenide glasses and films.", "g_per_cm3": 4.87}, "thermal_conductivity": {"method": "Calculated by the harmonic theory of Allen and Feldman, in r²SCAN+rVV10 without spin, by our plane-wave PAW DFT code. That relaxed the cell's atoms again at its volume, to 0.003 eV/Å, and found its force constants by perturbation theory, at 420 eV and Γ. They were interpolated to 4×4×4 wavevectors. The long-ranged forces of the Born charges are left out in this cell, where the filled and empty levels at that k-point, which may be a defect's, lie within 0.5 eV, and the levels there are smeared by 0.05 eV. A mode's diffusivity sums its couplings to the others by the heat flux, and we gave that sum's delta function a Gaussian's standard deviation of 0.5 meV, which is four spacings of the lower half of the modes. The modes have Bose–Einstein statistics, and the structure is frozen at every temperature. Anharmonicity, the long free paths of sound waves, any electrons' heat and a film's interfaces are left out.", "known_error": "It usually reads low, and it failed its check on changes. For about 35 chalcogenide glasses and films at room temperature, it gave a median of about 0.75 of the measured value, and 0.6 to 1.15 for eight in ten. Most bulk selenides read about 0.7, as did Ge₂Sb₂Te₅, the best-measured film, while one laboratory's films and two Te-rich glasses mostly read high. It followed the changes among bulk Ge–Ga–Se glasses, but among like tellurides it did worse than assuming none. Other temperatures are unchecked, and many such glasses soften or crystallise below 600 K.", "at_300_k_w_per_m_k": 0.247, "along_x_y_and_z_at_300_k_w_per_m_k": [0.259, 0.245, 0.239], "by_temperature_w_per_m_k": {"100 K": 0.211, "150 K": 0.231, "200 K": 0.24, "250 K": 0.245, "300 K": 0.247, "400 K": 0.25, "500 K": 0.251, "600 K": 0.252}}, "run_times": ["r²SCAN+rVV10 relaxation, perturbation theory and Allen–Feldman sums in our DFT code (100 atoms): 2,721 s on 16 vCPUs (AMD EPYC)."]}